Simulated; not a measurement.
{"formula": "Pd2CuZn9", "space_group": "P-1", "property": "relaxed structure and formation energy", "method": {"name": "r²SCAN", "program": "dft", "known_error": "On alloys and other crystals with few anions or none in our tests, it missed measured formation enthalpies by 0.05 eV per atom and volumes by 1.5% on average. Its competing phases and elements may have used any of our builds. Put on one zero, their energies agreed within 0.13 meV per atom in nine of ten, but about one magnetic run in fifty ended in another state."}, "notes": ["DFT took every step of the relaxation. No distortion of lower symmetry was looked for, except any that an order of spins or orbitals brings, so the crystal may be unstable against one.", "The hull is built from a list of measured and predicted phases of these elements, in the same method. Most of those were relaxed by a learned potential and then loosely by DFT, which in a few left the potential's cell as it was.", "In our tests the cohesive energies of 22 transition metals missed by 0.4 eV per atom on average, and a compound carries its elements' errors in proportion.", "The states at the Fermi level are averaged over about 0.1 eV.", "A label such as Zn1 counts that element's sites, in the structure's order.", "The formation energy is relative to fcc Pd (ferromagnetic in r²SCAN, unlike the real metal; the moments lower that metal by about 10 meV per Pd atom), fcc Cu and hcp Zn.", "Our list of phases has no other structure of this formula, so none was compared."], "caution": "Some of these results are doubtful; see the notes after them.", "values": {"formation_energy_eV_per_atom": -0.211, "energy_above_hull_meV_per_atom": 76, "cohesive_energy_eV_per_atom": 2.32, "band_gap_eV": 0.0, "states_at_fermi_level_per_eV_per_atom": 0.26, "unenhanced_sommerfeld_coefficient_mJ_per_K2_per_mol_of_atoms": 0.62, "density_g_per_cm3": 8.65, "volume_Å3_per_atom": 13.84, "magnetic_order": "none", "dimensions_of_bonding": 3, "is_polar": false, "nearest_neighbours_Å": {"Pd–Zn": 2.57, "Cu–Zn": 2.6, "Zn–Zn": 2.6}, "neighbours": {"Pd": "9 Zn at 2.57 to 2.77 Å, 1 Cu at 2.73 Å and 2 Pd at 2.82 and 2.89 Å [cuboctahedron]", "Cu": "10 Zn at 2.60 to 2.76 Å and 2 Pd at 2.73 Å [cuboctahedron]", "Zn1": "2 Pd at 2.57 Å and 10 Zn at 2.67 to 2.81 Å [cuboctahedron]", "Zn2": "1 Cu at 2.60 Å, 2 Pd at 2.62 and 2.69 Å and 9 Zn at 2.69 to 2.81 Å [cuboctahedron]", "Zn3": "3 Pd (1 at 2.60, 1 at 2.70 and 1 at 2.74 Å), 8 Zn at 2.60 to 2.80 Å and 1 Cu at 2.62 Å [cuboctahedron]", "Zn4": "1 Pd at 2.57 Å, 1 Cu at 2.65 Å and 10 Zn at 2.65 to 2.81 Å [cuboctahedron]", "Zn5": "8 Zn at 2.60 to 2.80 Å, 2 Pd at 2.64 and 2.77 Å and 2 Cu at 2.68 and 2.76 Å [cuboctahedron]"}, "lowest_mixture_of_other_formulas": [{"formula": "PdZn3", "space_group": "I4/mmm", "share_of_atoms": 0.48, "formation_energy_eV_per_atom": -0.376, "structure_is_from": "the Materials Project"}, {"formula": "Pd2Zn11", "space_group": "I-43m", "share_of_atoms": 0.303, "formation_energy_eV_per_atom": -0.261, "structure_is_by_analogy": true}, {"formula": "Cu5Zn8", "space_group": "I-43m", "share_of_atoms": 0.217, "formation_energy_eV_per_atom": -0.126, "structure_is_from": "the Materials Project"}], "energy_above_that_mixture_meV_per_atom": 76, "lower_form_from_a_second_start": {"space_group": "P-1", "cell": {"a": 4.752, "b": 7.852, "c": 4.636, "alpha": 74.78, "beta": 98.53, "gamma": 93.23}, "sites": [["Pd", "2i", 0.2486, 0.5998, 0.9014], ["Cu", "1a", 0, 0, 0], ["Zn", "1h", 0.5, 0.5, 0.5], ["Zn", "2i", -0.0075, 0.6663, 0.3272], ["Zn", "2i", 0.2524, 0.2541, 0.2378], ["Zn", "2i", 0.2433, 0.9239, 0.5793], ["Zn", "2i", 0.4917, 0.8367, 0.1694]]}}, "structure": {"cell": {"a": 4.753, "b": 6.128, "c": 5.789, "alpha": 84.09, "beta": 84.9, "gamma": 83.37}, "sites": [["Pd", "2i", 0.2515, 0.5941, 0.8965], ["Cu", "1a", 0, 0, 0], ["Zn", "1h", 0.5, 0.5, 0.5], ["Zn", "2i", 0.0059, 0.6708, 0.3206], ["Zn", "2i", 0.2448, 0.2536, 0.2416], ["Zn", "2i", 0.2495, 0.9252, 0.5842], ["Zn", "2i", 0.4985, 0.8308, 0.1606]], "relaxed_in": "r²SCAN", "before_relaxation": {"source": "a calculated one from the Alexandria database", "space_group": "P-1", "cell": {"a": 4.862, "b": 6.029, "c": 6.052, "alpha": 84.2, "beta": 83.54, "gamma": 84.86}, "sites": [["Pd", "2i", 0.2547, 0.5949, 0.8957], ["Cu", "1a", 0, 0, 0], ["Zn", "1h", 0.5, 0.5, 0.5], ["Zn", "2i", 0.0053, 0.6702, 0.318], ["Zn", "2i", 0.2407, 0.255, 0.2384], ["Zn", "2i", 0.2486, 0.9257, 0.5826], ["Zn", "2i", 0.4995, 0.8306, 0.1594]]}}, "notes_on_the_results": {"notes": ["Started from a learned potential's guess instead, DFT relaxes the crystal into another form, with space group P-1 and 13.75 Å³ per atom, which is 14 meV per atom lower, and which the energy above the hull doesn't count.", "Neighbours in that form: Pd has 10 Zn at 2.59 to 2.78 Å and 2 Pd at 2.83 and 2.89 Å [cuboctahedron]. Cu has 12 Zn at 2.62 to 2.79 Å [cuboctahedron]. Zn1 has 4 Pd (2 at 2.65 and 2 at 2.78 Å) and 8 Zn at 2.67 to 2.74 Å [cuboctahedron]. Zn2 and Zn3 have 8 Zn at 2.63 to 2.80 Å, 3 Pd at 2.62 to 2.75 Å and 1 Cu at 2.66 to 2.67 Å [cuboctahedron]. Zn4 and Zn5 have 9 Zn at 2.58 to 2.80 Å, 1 Pd at 2.59 to 2.62 Å and 2 Cu at 2.62 to 2.79 Å [cuboctahedron]. The shortest Pd–Cu distance is 3.58 Å.", "The other values and the later notes are of the crystal, and not of that form.", "No lower state came from starting with parallel or opposed spins."]}, "run_times": {"relaxation_and_ground_state": ["The learned potential PET-MAD, first guess at the structure, which DFT may not use (12 atoms): 17 s on 4 vCPUs (AMD EPYC).", "r²SCAN single point, 2 runs (12 atoms, spin-polarised): 39 s (60 k-points) and 43 s (72 k-points) on 4 vCPUs (Intel Xeon).", "r²SCAN single point, 17 runs: from 7 s (12 atoms, 224 k-points, light settings) to 57 s (24 atoms, 112 k-points, spin-polarised, light settings) on 16 vCPUs, summing to 5.3 min.", "r²SCAN relaxation, 6 runs (12 atoms): from 8 s (100 k-points, 4 steps) to 55 s (594 k-points, 10 steps) on 16 vCPUs, summing to 3.0 min.", "r²SCAN single point with band energies (12 atoms, 288 k-points, bands at 682 k-points): 42 s on 16 vCPUs (Intel Xeon).", "Together these used 2.5 vCPU-hours."]}}